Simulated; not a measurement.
{"formula": "Na3Sr3Sb2P", "space_group": "P-62m", "property": "effective masses", "method": {"name": "r²SCAN+rVV10 without spin–orbit coupling or phonons, as the bare bands' conductivity masses, averaged over each edge's carriers at 300 K", "program": "The DFT code and BoltzTraP2 26.3.1", "known_error": "In our tests against HSE06 with spin–orbit coupling, r²SCAN's mean masses were 8% off for the electrons of 12 semiconductors and 13% off for the holes of nine, which were mostly too light."}, "notes": ["A carrier's mass is the harmonic mean over directions.", "The distance to the next band is the least at one k-point, among the states within 0.1 eV of the edge.", "Spin–orbit coupling on its heavy atoms can change the masses markedly.", "The remaining notes are on the crystal's structure and ground state.", "The gap in r²SCAN+rVV10 is typically 20 to 30% too narrow, by our tests."], "structure": {"cell": {"a": 8.049, "c": 4.729}, "sites": [["Na", "3f", 0.2313, 0, 0], ["Sr", "3g", 0.6032, 0, 0.5], ["Sb", "2c", "1/3", "2/3", 0], ["P", "1b", 0, 0, 0.5]], "relaxed_in": "r²SCAN+rVV10", "starting_structure": "a calculated one from the Open Quantum Materials Database"}, "values": {"electron_mass_mₑ": 0.37, "electron_masses_by_direction_mₑ": {"in the ab plane": 1.1, "along c": 0.16}, "electron_density_of_states_mass_mₑ": 0.53, "effective_density_of_conduction_states_at_300_K_per_cm3": 9.8e+18, "conduction_bottom_at": "Γ", "distance_to_the_next_conduction_band_eV": 0.14, "hole_mass_mₑ": 0.38, "hole_masses_by_direction_mₑ": {"in the ab plane": 1.8, "along c": 0.15}, "hole_density_of_states_mass_mₑ": 0.72, "effective_density_of_valence_states_at_300_K_per_cm3": 1.5e+19, "valence_top_at": "Γ", "distance_to_the_next_valence_band_eV": 0.23}, "ground_state": {"method": "r²SCAN+rVV10", "program": "dft", "energy_above_hull_meV_per_atom": 17, "magnetic_order": "none"}, "run_times": {"this_property": ["r²SCAN+rVV10 single point with band energies (9 atoms, 45 k-points, bands at 25 k-points): 19 s on 4 vCPUs (Intel Xeon).", "r²SCAN+rVV10 single point with band energies, 5 runs (9 atoms, 45 k-points): from 6 s (bands at 97 k-points) to 10 s (bands at 84 k-points) on 16 vCPUs, summing to 39 s.", "BoltzTraP2, band interpolation and Boltzmann transport (9 atoms, 5 bands, 296 irreducible k-points): 12 s on 4 vCPUs (AMD EPYC).", "Together these used 12 vCPU-minutes."]}}